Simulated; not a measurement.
{"guest": "Cu", "face": "CoSi₂(111)", "about": "Cu in place of Co, from the face inwards. That bears on whether it gathers at the face of a growing film of CoSi2, or is buried in it. The face was cut from the crystal with a = 5.35 Å, with Si outermost. ", "method": "Plane-wave PAW DFT in VASP 6.6.1, with its usual datasets at 450 eV. rev-vdW-DF2 made the structures, from the proposals of the learned potential PET-MAD. RPBE, BEEF-vdW and r²SCAN+rVV10 are single points on those, with all lengths scaled to each one's own lattice. The face is an ideal one, in a small cell with no other defect, and energies are electronic unless they say otherwise. The slab is Co16Si32, 10.7 Å thick with its lowest 12 atoms held, in a cell of 0.50 nm² by 24.3 Å. Its k-mesh is 3×3 for structures and 5×5 for energies, which are extrapolated from a Gaussian smearing of 0.2 eV, and have a dipole correction. The slab's runs have no spin, and each state was tested for a magnet from one start in rev-vdW-DF2. Against rev-vdW-DF2's, lengths are +0.7% in RPBE, +0.2% in BEEF-vdW, -0.7% in r²SCAN+rVV10. The guest is counted from solid Cu, and the atom that it replaces from ferromagnetic solid Co, which needn't be in equilibrium with this compound.", "search": "One Co atom was replaced in each of 2 of its planes. At each site, PET-MAD relaxed 32 starts up to 1.5 Å off the site, and DFT the lowest one or two that stayed within 2.4 Å of it and left the other atoms on theirs. Any structure in which whole planes of the film had slid was set aside, even if lower, since these values are for the unfaulted film. The guest may be lower between the atoms, on top of the face, or where a neighbour has filled the site, none of which is sought here, and nor is any barrier.", "known_errors": ["Our check against measurements, mostly quoted ones, had only lone atoms in pure metals, with no halogen and only two on a lattice site. It added the interstitials' zero-point energies. For the deepest H's energy against the enthalpy of solution in the bulk, in 14 cases (H), rev-vdW-DF2 was off by a mean 0.11 eV (24% of their mean size), and by 21% in the changes between them, which met our mark. The first figure is 42% in RPBE, 52% in BEEF-vdW and 23% in r²SCAN+rVV10. For the face's state against the deepest, beside the enthalpy of segregation, in 15 cases (C, S, Si and H), rev-vdW-DF2 was off by a mean 0.29 eV (23% of their mean size), and by 56% in the changes between them, which missed our mark. The first figure is 25% in RPBE, 25% in BEEF-vdW and 30% in r²SCAN+rVV10. Those on a lattice site were off by 0.70 eV (50%) and 0.75 eV (79%), against measurements that we had marked beforehand as weak.", "In random samples, the differences between a case's states and tops moved by a mean 0.01 eV (1% of their mean size) and at most 0.10 eV, in 174 cases, with two more k-points each way in rev-vdW-DF2. Lone atoms' formation energies then moved by a mean 0.01 eV (1% of their mean size) and at most 0.14 eV, in 171 cases. The Bader charges' grid wasn't tested.", "Our DFT code, a second code with its own datasets, differed on the energies between states and tops by a mean 0.02 eV (1% of their mean size) and at most 0.14 eV, in 122 cases, and in r²SCAN+rVV10 by a mean 0.02 eV (1% of their mean size) and at most 0.15 eV, in 122 cases. It didn't repeat the formation energies.", "On lattice sites, a larger slab moved those differences in rev-vdW-DF2 by a mean 0.11 eV (13% of their mean size) and at most 0.53 eV, in 18 cases, and the formation energies by a mean 0.09 eV (5% of their mean size) and at most 0.59 eV, in 20 cases.", "Between the atoms, a larger slab moved those differences in rev-vdW-DF2 by a mean 0.08 eV (4% of their mean size) and at most 0.37 eV, in 9 cases, and the formation energies by a mean 0.05 eV (4% of their mean size) and at most 0.20 eV, in 9 cases.", "With three times the starts, on the same potential, 1 of 119 states and 1 of 15 tops were new or over 0.05 eV lower."], "sites": [{"site_under_the_outermost_atoms_Å": 0.7, "the_guest_lies": "in the site", "formation_energy_eV": {"rev-vdW-DF2": 0.9, "RPBE": 0.92, "BEEF-vdW": 0.94, "r²SCAN+rVV10": 0.7, "range": "0.24 eV, 28% of their mean size", "signs": "agree"}, "energy_over_that_at_3.8_Å_eV": {"rev-vdW-DF2": -0.48, "RPBE": -0.46, "BEEF-vdW": -0.5, "r²SCAN+rVV10": -0.47, "range": "0.04 eV, 8% of their mean size", "signs": "agree"}, "in_rev-vdW-DF2": {"move_off_the_site_Å": 0.23, "height_over_the_clean_face's_outermost_atoms_Å": -0.45, "nearest_neighbours_Å": {"Si": [2.36, 2.36, 2.36, 2.42, 2.42, 2.42, 2.54]}, "bader_charge_e": -0.53, "largest_move_of_a_film_atom_Å": 0.14, "it_and_its_neighbours_Å": "Cu 0.00 0.00 -0.45; Si 0.00 2.30 0.08; Si 1.99 -1.15 0.08; Si -1.99 -1.15 0.08; Si -1.91 1.10 -1.44; Si 1.91 1.11 -1.44; Si 0.00 -2.21 -1.44; Si 0.00 0.00 -2.99"}}, {"site_under_the_outermost_atoms_Å": 3.8, "the_guest_lies": "in the site", "formation_energy_eV": {"rev-vdW-DF2": 1.39, "RPBE": 1.38, "BEEF-vdW": 1.45, "r²SCAN+rVV10": 1.17, "range": "0.28 eV, 21% of their mean size", "signs": "agree"}, "in_rev-vdW-DF2": {"move_off_the_site_Å": 0.05, "height_over_the_clean_face's_outermost_atoms_Å": -3.73, "nearest_neighbours_Å": {"Si": [2.39, 2.39, 2.39, 2.39, 2.39, 2.39, 2.39, 2.42]}, "bader_charge_e": -0.75, "largest_move_of_a_film_atom_Å": 0.14, "it_and_its_neighbours_Å": "Cu 0.00 0.00 -3.73; Si 1.95 1.12 -4.55; Si -1.95 1.12 -4.55; Si 0.00 -2.25 -4.55; Si -1.95 -1.13 -2.94; Si 1.95 -1.13 -2.94; Si 0.00 2.26 -2.94; Si 0.00 0.00 -6.13; Si 0.00 0.00 -1.32"}}], "run_times": ["rev-vdW-DF2 single points on a crystal at several volumes in VASP, 3 runs (1 to 3 atoms): 390 to 432 s each on 16 vCPUs (AMD EPYC).", "RPBE single points on a crystal at several volumes in VASP, 3 runs (1 to 3 atoms): 24 to 76 s each on 16 vCPUs (AMD EPYC).", "BEEF-vdW single points on a crystal at several volumes in VASP, 3 runs (1 to 3 atoms): 333 to 445 s each on 16 vCPUs (AMD EPYC).", "r²SCAN+rVV10 single points on a crystal at several volumes in VASP, 3 runs (1 to 3 atoms): 81 to 214 s each on 16 vCPUs (AMD EPYC).", "a search with the learned potential PET-MAD, 3 runs (48 atoms): 31 to 49 s each on 16 vCPUs (AMD EPYC, Intel Xeon).", "rev-vdW-DF2 relaxation of a slab in VASP, with the learned potential PET-MAD choosing the steps, 4 runs (48 atoms): 300 to 514 s each on 16 vCPUs (AMD EPYC).", "rev-vdW-DF2 single point on a slab in VASP, with Bader's charges by critic2, 3 runs (48 atoms): 399 to 636 s each on 16 vCPUs (AMD EPYC).", "RPBE, BEEF-vdW and r²SCAN+rVV10 single points on a slab in VASP, 3 runs (48 atoms): 1,640 to 2,412 s each on 16 vCPUs (AMD EPYC).", "rev-vdW-DF2 test for spin in VASP, 3 runs (48 atoms): 457 to 793 s each on 16 vCPUs (AMD EPYC, Intel Xeon)."]}